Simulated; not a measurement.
{"formula": "Na4NiRuO6", "space_group": "C2", "property": "Mössbauer parameters", "of": {"nucleus": "99Ru"}, "method": {"name": "r²SCAN", "program": "dft", "known_error": "In our tests its isomer shifts missed 11 measured ones by 0.06 mm/s on average, of a range of 1.9."}, "notes": ["The parameters are for atoms at rest. Velocities are for the γ ray of 89.4 keV. They are calculated without the U, on the structure and in the magnetic order that r²SCAN+U gave. The coupling is eQVzz, for the excited level's tabulated quadrupole moment Q of +231 mb (Stone, IAEA, INDC(NDS)-0833, 2021).", "The hyperfine field rests on the calculated magnetic order, leaves out its orbital and dipolar parts, which can be as large, and isn't given as a value. In our tests on two oxides, with parallel spins, it was 0.9 and 2.9 times the measured one.", "The isomer shift is against Ru metal, from the density at the nucleus by a straight line that is fitted to the measured shifts of 11 sites. Four of those are complex ions, which we calculated in salts of our own choice. We haven't compared this nucleus's calculated couplings with measured ones.", "The gradients are those of the magnetic state, whose order, uneven filling of the orbitals or slight distortion can give a site a gradient or an asymmetry that the structure's symmetry forbids.", "The gradient at Ru depends on how its open d shell is filled, which spin–orbit coupling, left out here, can change. In our tests on four salts of Fe with nearly degenerate d orbitals, the splittings were mostly 1.6 to 3 times too large.", "The remaining notes are on the crystal's structure and ground state.", "r²SCAN+U can choose the wrong magnetic order, or give one to a crystal that really has none."], "caution": "The crystal's structure or ground state is in some doubt; see the notes after the results.", "structure": {"cell": {"a": 5.37, "b": 9.128, "c": 5.62, "beta": 109.63}, "sites": [["Na", "2a", 0, 0, 0], ["Na", "2a", 0, 0.3165, 0], ["Na", "2a", 0, 0.6645, 0], ["Na", "2b", 0, 0.1571, 0.5], ["Ni", "2b", 0, 0.8203, 0.5], ["Ru", "2b", 0, 0.4856, 0.5], ["O", "4c", 0.1977, 0.6563, 0.7046], ["O", "4c", 0.2436, 0.4711, 0.3053], ["O", "4c", 0.238, 0.3452, 0.7177]], "relaxed_in": "r²SCAN+U (U = 2.4 eV on Ni)", "starting_structure": "a calculated one from the Open Quantum Materials Database"}, "values": {"sites": {"Ru": {"isomer_shift_mm_per_s": 0.06, "quadrupole_coupling_mm_per_s": 0.24, "Vzz_1e21_V_per_m2": 3.06, "asymmetry": 0.66, "Vzz_axis": "at 70° to its shortest bond (to O)", "contact_hyperfine_field_T": null}}}, "ground_state": {"method": "r²SCAN+U", "program": "dft", "energy_above_hull_meV_per_atom": 25, "magnetic_order": "antiferromagnetic"}, "notes_on_the_results": {"notes": ["At Ru the calculation gives a contact hyperfine field of size 47.7 T.", "By Löwdin's projections, Ru's d orbitals hold 5.98 electrons, and dxy + dx²−y² − (dxz + dyz)/2 − dz² is +0.02, with z along the axis of Vzz. These counts move charge from anions to cations, so they compare only between sites with like neighbours, and to about 0.03 electron. A positive imbalance makes Vzz more positive, but uneven p orbitals, which aren't counted, often outweigh it.", "The remaining notes are on the crystal's structure and ground state.", "The electrons with a U may settle in several states, and this is the lowest that a search found in this cell.", "The crystal has moments on Ru, which has no U, and in our tests on such compounds the gap in r²SCAN+U was typically a third of HSE06's.", "The ground state leaves out spin–orbit coupling, which is strong on Ru, and can change or remove the moments, and with them the order and any gap."]}, "run_times": {"this_property": ["r²SCAN single point (24 atoms, 40 k-points, spin-polarised): 3.0 min on 4 vCPUs (Intel Xeon).", "r²SCAN single point, 2 runs (24 atoms, 144 k-points, spin-polarised): 69 s to 1.8 min each on 16 vCPUs.", "r²SCAN single point with electric field gradients (24 atoms, 144 k-points, spin-polarised): 60 s on 16 vCPUs (AMD EPYC).", "Together these used 75 vCPU-minutes."]}}